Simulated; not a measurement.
{"formula": "ZnGa4As4S", "space_group": "R3m", "property": "self-trapping of a carrier as a small polaron", "of": {"carrier": "hole"}, "method": {"name": "r²SCAN supercell at one k-point, searched from several distortions in PBEsol, with the carrier's self-interaction avoided by taking its energy from an orbital of the distorted, neutral cell and its forces from a run with a twentieth of it", "program": "VASP 6.6.1, with our DFT code for the permittivities", "known_error": "In 34 cases in oxides and halides, of which only three were free holes, it agreed with measurement on whether a carrier traps itself."}, "notes": ["Only a few of the crystal's bonds and sites were distorted, so a trap elsewhere isn't ruled out."], "values": {"trapping_energy_eV": 0.0}, "structure": {"cell": {"a": 3.977, "c": 48.6}, "sites": [["Zn", "3a", 0, 0, 0], ["Ga", "3a", 0, 0, 0.1994], ["Ga", "3a", 0, 0, 0.3978], ["Ga", "3a", 0, 0, 0.6003], ["Ga", "3a", 0, 0, 0.7985], ["As", "3a", 0, 0, 0.1486], ["As", "3a", 0, 0, 0.5496], ["As", "3a", 0, 0, 0.7477], ["As", "3a", 0, 0, 0.9505], ["S", "3a", 0, 0, 0.3501]], "relaxed_in": "r²SCAN", "starting_structure": "a calculated one, made by putting other elements into a structure from the Materials Project or the Crystallography Open Database and relaxing it with the learned potential PET-OMat"}, "ground_state": {"method": "r²SCAN", "program": "our DFT code", "energy_above_hull_meV_per_atom": 22, "magnetic_order": "none"}, "notes_on_the_results": {"notes": ["The supercell has 70 atoms, and its images lie 10.5 Å apart. In that cell, at one mean-value k-point, away from Γ, VASP relaxed five starting distortions with PBEsol, in which none bound the hole, and then the likeliest of them with r²SCAN. In r²SCAN, at that k-point, the undistorted cell's highest filled orbital is 67% on As and 30% on Ga, counting only what lies within spheres about the atoms.", "No self-trapped hole was found. From the likeliest starting structure it spread too far to count as localised in both functionals, even when the forces that it exerts on the atoms were artificially increased. So the trapping energy is given as 0. A large polaron, wider than the cell, isn't ruled out.", "A starting distortion around a single atom was calculated for As, Ga and S, and for no other element. A lower state may have been missed, since the starting structures covered two of the four sites of As and one of the four sites of Ga.", "The remaining notes are on the crystal's structure and ground state.", "At its size, the gap in r²SCAN is typically 20 to 40% too narrow, by our tests, and can be under half the real one."]}, "run_times": {"this_property": ["Our DFT code, r²SCAN single point (10 atoms, 49 k-points): 7 s on 4 vCPUs (Intel Xeon 6975P-C).", "Our DFT code, r²SCAN DFPT Γ-point phonons, permittivity and Born charges with their ground state (10 atoms, 121 k-points, 484-point k-mesh for the density and further k-points of its own for the field's response): 3.0 min on 16 vCPUs (AMD EPYC)."]}}